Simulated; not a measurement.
{"formula": "Nb2CuZn", "space_group": "P4/mmm", "property": "electric field gradients and quadrupole couplings", "method": {"name": "r²SCAN", "program": "dft", "known_error": "In our tests on 74 crystals, 83 quadrupole couplings of various elements lay typically 10% from the measured ones, and within 25% four times in five, though small ones can be far off."}, "notes": ["The gradients are for atoms at rest. Vzz is the tensor's principal value of largest size. A coupling is the size of eQVzz/h, for the isotope's tabulated quadrupole moment Q (Stone, IAEA, INDC(NDS)-0833, 2021)."], "caution": "Some of these results are doubtful; see the notes after them.", "values": {"sites": {"Nb": {"Vzz_1e21_V_per_m2": 4.35, "asymmetry": 0.09, "isotope": "93Nb", "quadrupole_coupling_size_MHz": 33.7, "highest_NQR_line_MHz": 5.61}, "Cu": {"Vzz_1e21_V_per_m2": -2.05, "asymmetry": 0.0, "Vzz_axis": "along c", "isotope": "63Cu", "quadrupole_coupling_size_MHz": 10.9, "highest_NQR_line_MHz": 5.47}, "Zn": {"Vzz_1e21_V_per_m2": -3.53, "asymmetry": 0.0, "isotope": "67Zn", "quadrupole_coupling_size_MHz": 10.4, "highest_NQR_line_MHz": 3.12}}}, "structure": {"cell": {"a": 3.971, "c": 3.894}, "sites": [["Nb", "2e", 0, 0.5, 0.5], ["Cu", "1a", 0, 0, 0], ["Zn", "1c", 0.5, 0.5, 0]], "relaxed_in": "r²SCAN", "starting_structure": "a calculated one from the Alexandria database"}, "ground_state": {"method": "r²SCAN", "program": "dft", "energy_above_hull_meV_per_atom": 94, "magnetic_order": "none"}, "notes_on_the_results": {"notes": ["By Löwdin's projections, Cu's d orbitals hold 9.64 electrons, and dxy + dx²−y² − (dxz + dyz)/2 − dz² is +0.03, with z along the axis of Vzz. These counts move charge from anions to cations, so they compare only between sites with like neighbours, and to about 0.03 electron. A positive imbalance makes Vzz more positive, but uneven p orbitals, which aren't counted, often outweigh it.", "At Nb and Zn, a coarser mesh of k-points may change the gradient by up to a quarter, or by 0.04 × 10²¹ V/m² where it is small."]}, "run_times": {"this_property": ["r²SCAN single point with electric field gradients (4 atoms, 15,680 k-points): 22 s on 16 vCPUs (Intel Xeon).", "r²SCAN single point with electric field gradients (4 atoms, 6,300 k-points): 43 s on 4 vCPUs (Intel Xeon).", "r²SCAN single point (4 atoms, 3,528 k-points): 27 s on 4 vCPUs (Intel Xeon).", "Together these used 11 vCPU-minutes."]}}